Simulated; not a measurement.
{"formula": "In2NpCl3F3", "space_group": "Amm2", "property": "refractive index and optical absorption", "method": {"name": "r²SCAN by independent particles, moved to HSE06's gap, without excitons, local fields, phonons or spin–orbit coupling", "program": "dft", "known_error": "We have no test on magnets, and in our tests on 54 other crystals with direct gaps over 1.2 eV, it missed the refractive index measured below the gap by 3% on average."}, "notes": ["Spin–orbit coupling, which is left out, splits a partly filled f shell, and may change the gap and this spectrum markedly.", "The onsets share the error of HSE06's gap. We have no test on such magnets, and in our tests on four magnetic dioxides of actinides HSE06 missed the measured gap by 0.3 eV on average.", "Coordinates of k are in the reciprocal axes of the conventional cell.", "The remaining notes are on the crystal's structure and ground state.", "A partly filled 5f shell has several states in r²SCAN, and a calculation can end in one that is up to 0.1 eV per atom above the lowest, with another gap and another ranking of the magnetic orders. An order of the 5f electrons can distort a crystal far more here than it really does: in our tests it strained a cubic one by 3.5%.", "The ground state's moments on neptunium are the spins alone, without the orbital moments that spin–orbit coupling brings. The real moments on neptunium, and their order, may be quite different, or they may vanish.", "r²SCAN puts the filled 5f levels of neptunium too high and the empty ones too low, so the real gap may be much wider than r²SCAN's, as it was by 1.5 to 2 eV in our tests of three dioxides. Spin–orbit coupling, which is left out, splits the 5f bands of neptunium, and may change the band gap markedly.", "r²SCAN can choose the wrong magnetic order, or give one to a crystal that really has none."], "caution": "The crystal's structure or ground state is in some doubt; see the notes after the results.", "structure": {"cell": {"a": 3.653, "b": 15.259, "c": 7.171}, "sites": [["In", "4d", 0, 0.1565, 0], ["Np", "2b", 0.5, 0, 0.4848], ["Cl", "2b", 0.5, 0, 0.0759], ["Cl", "4e", 0.5, 0.1601, 0.6645], ["F", "2a", 0, 0, 0.6837], ["F", "4d", 0, 0.0809, 0.3726]], "relaxed_in": "r²SCAN", "starting_structure": "a calculated one from the Alexandria database"}, "values": {"refractive_index_at_long_wavelengths": 2.2, "electronic_permittivity": 4.82, "refractive_index_at_589_nm": 2.12, "refractive_index_at_589_nm_by_polarisation": {"along a": 2.29, "along b": 1.89, "along c": 2.18}, "birefringence_at_long_wavelengths": 0.166, "birefringence_at_589_nm": 0.401, "abbe_number": null, "onset_of_direct_absorption_at_1_per_μm_eV": 1.2, "onset_above_band_gap_eV": 0.08, "onset_of_direct_absorption_at_10_per_μm_eV": 3.31, "direct_absorption_at_589_nm_per_μm": 6.2, "efficiency_of_an_ideal_solar_cell_0.5_μm_thick_by_direct_absorption_percent": 29.6}, "ground_state": {"method": "r²SCAN", "program": "dft", "energy_above_hull_meV_per_atom": 179, "magnetic_order": "ferromagnetic", "kind_of_order_is_decided_in_this_method": false}, "notes_on_the_results": {"notes": ["Every transition is moved up by 0.98 eV, which makes the least direct gap 1.16 eV, as in HSE06. The band gap in HSE06 is 1.12 eV, and without phonons nothing is absorbed between the two.", "The transition across r²SCAN's least direct gap, at the zone-boundary point k = (0.5, 0, 0), is weak: its Kane energy 2|p|²/m is 0.03 eV, as a mean over polarisations (0.00 along a, 0.08 along b and 0.00 along c). The first transition at that point whose mean Kane energy is 1 eV or more lies 1.92 eV higher.", "Some polarisation reaches 1 per μm at 1.16 eV, and at 1.38 eV all of them do, a spread of 0.22 eV. By axis, it is first reached at 1.25 eV along a, 1.16 eV along b and 1.38 eV along c.", "Up to 8 eV, the mean ε₂, smoothed by 0.1 eV, has peaks of 1.7 at 1.8 eV, 2.1 at 3.9 eV, 5.5 at 5.5 eV and 4.7 at 7.4 eV.", "Light of 589 nm lies above the direct gap, so the index there is the real part of a complex one, which we haven't tested and which can change fast with the wavelength. The mean index doesn't rise from 656 nm to 486, where it is 2.16 and 2.13, so it has no Abbe number.", "Sunlight (AM1.5G) offers 43.7 mA/cm² above the band gap of 1.12 eV, of which a film 500 nm thick on a mirror, with no reflection at its front, absorbs 38.9. With only the radiative loss of a perfect absorber with that gap, a film's efficiency would be 29.6%. That is as uncertain as the absorption near the edge.", "The shift exceeds the gap that it corrects, so the strength of the absorption near the edge is uncertain. Where that absorption is strong, the index is uncertain too, even at long wavelengths. In a magnet one shift for all transitions is crude, and those within an ion's own shell, which colour many such crystals, are missing. Local fields would lower the index and the absorption most for light polarised perpendicular to its layers. In our tests on four layered semiconductors, that index less the one within the layers was 0.2 to 0.6 too high, so a large birefringence may be half the real one, and a small one many times too small or of the wrong sign. With Np, spin–orbit coupling could lower the edge by anything from almost nothing to about 1.2 eV, and no value from this spectrum is corrected for that. If p, d or f levels of Np form a band edge, spin–orbit coupling mixes them, which can brighten a weak or forbidden transition, though not one that parity forbids, and can shrink the spread between polarisations. r²SCAN misplaces the f levels of Np, so the transitions from or to them are unreliable.", "The remaining notes are on the crystal's structure and ground state.", "The crystal's relaxation began in space group P-62m with 9 atoms in the primitive cell, and didn't keep that symmetry.", "The magnetic order is undecided, since the lowest states are too close to rank with confidence."]}, "run_times": {"this_property": ["HSE06 single point with band energies, 2 runs (9 atoms, 32 k-points, bands at 5 k-points, spin-polarised): 5.0 to 5.9 min each on 16 vCPUs.", "PBEsol+U single point, 3 runs (9 atoms, 12 k-points, spin-polarised): 10 to 69 s each on 4 vCPUs (Intel Xeon), summing to 1.8 min.", "PBEsol+U search for the lowest filling of the orbitals (9 atoms, 12 k-points, spin-polarised, light settings): 2.6 min on 4 vCPUs (Intel Xeon).", "r²SCAN single point with independent-particle optics, 2 runs (9 atoms, 448 k-points, spin-polarised): 94 s (1 k-point for the optics, 24 empty bands) and 8.3 min (50 empty bands, k·p interpolation between the k-points) on 16 vCPUs (Intel Xeon).", "Together these used 5.9 vCPU-hours."]}}